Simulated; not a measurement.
{"formula": "Ba2CaSnTe4", "space_group": "P2/m", "property": "effective masses", "method": {"name": "r²SCAN+rVV10 without spin–orbit coupling or phonons, as the bare bands' conductivity masses, averaged over each edge's carriers at 300 K", "program": "The DFT code and BoltzTraP2 26.3.1", "known_error": "In our tests against HSE06 with spin–orbit coupling, r²SCAN's mean masses were 8% off for the electrons of 12 semiconductors and 13% off for the holes of nine, which were mostly too light."}, "notes": ["A carrier's mass is the harmonic mean over directions.", "The distance to the next band is the least at one k-point, among the states within 0.1 eV of the edge.", "Spin–orbit coupling on its heavy atoms can change the masses markedly.", "Coordinates of k are in the reciprocal axes of the conventional cell.", "The remaining notes are on the crystal's structure and ground state.", "The gap in r²SCAN+rVV10 is typically 20 to 30% too narrow, by our tests."], "structure": {"cell": {"a": 8.196, "b": 4.719, "c": 8.21, "beta": 109.31}, "sites": [["Ba", "1a", 0, 0, 0], ["Ba", "1f", 0, 0.5, 0.5], ["Ca", "1e", 0.5, 0.5, 0], ["Sn", "1g", 0.5, 0, 0.5], ["Te", "2m", 0.2755, 0, 0.7593], ["Te", "2n", 0.2747, 0.5, 0.2568]], "relaxed_in": "r²SCAN+rVV10", "starting_structure": "a calculated one from the Alexandria database"}, "values": {"electron_mass_mₑ": 0.42, "electron_masses_by_direction_mₑ": {"along b": 0.39, "at 8° from [101]": 0.4, "at 8° from [10−1]": 0.5}, "electron_density_of_states_mass_mₑ": 0.81, "effective_density_of_conduction_states_at_300_K_per_cm3": 1.8e+19, "conduction_bottom_at": "Γ", "distance_to_the_next_conduction_band_eV": 0.01, "hole_mass_mₑ": 0.95, "hole_masses_by_direction_mₑ": {"at 4° from the normal to the ab plane": 0.65, "along b": 0.98, "at 4° from a": 1.7}, "hole_density_of_states_mass_mₑ": 1.2, "effective_density_of_valence_states_at_300_K_per_cm3": 3.2e+19, "valence_top_at": "zone-boundary point k = (0, 0, 0.5)", "distance_to_the_next_valence_band_eV": 0.54}, "ground_state": {"method": "r²SCAN+rVV10", "program": "dft", "energy_above_hull_meV_per_atom": 48, "magnetic_order": "none"}, "run_times": {"this_property": ["r²SCAN+rVV10 single point with band energies (8 atoms, 32 k-points, bands at 52 k-points): 20 s on 4 vCPUs (AMD EPYC).", "r²SCAN+rVV10 single point with band energies, 5 runs (8 atoms, 32 k-points): from 14 s (bands at 281 k-points) to 22 s (bands at 320 k-points) on 16 vCPUs (AMD EPYC), summing to 86 s.", "BoltzTraP2, band interpolation and Boltzmann transport (8 atoms, 3 bands, 808 irreducible k-points): 21 s on 4 vCPUs (Intel Xeon).", "Together these used 26 vCPU-minutes."]}}